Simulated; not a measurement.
{"reaction": "LaCp2(OH) → LaCp2 + OH", "what": "Loss of OH from bis(cyclopentadienyl)(hydroxo)lanthanum as a radical, in the gas", "ligands": {"Cp": "cyclopentadienyl", "OH": "hydroxo"}, "about": "Each species is calculated as one uncharged molecule in vacuum, in its lowest form found, whatever its form in a real solid, liquid or vapour. Molecules are chosen to fill series, and some have never been made.", "series": ["Loss of OH from MCp2(OH) as a radical, in the gas", "Loss of X from LaCp2X as a radical, in the gas", "Loss of OH from La(OH)Z2 as a radical, in the gas"], "method": {"program": "The DFT code, in Gaussian basis sets, with all electrons and scalar relativity (X2C).", "structures": "Shapes, conformers and spins were searched with the learned potential OrbMol-v2. The lowest few of each spin were then relaxed in PBE0-D3(BJ), which also gave the harmonic vibrations. That used x2c-TZVPPall on C and H, and the energies' basis on other atoms.", "energies": "Single points on those structures, each with a search for lower electronic states, in x2c-TZVPPall (quadruple zeta from K on) with added diffuse functions, and with no counterpoise correction. Open shells are unrestricted, and so is a singlet where that lowers it. Each species has the spin that is lowest in ωB97M-V, which is the main method. ωB97M(2) is a double hybrid. Its second-order term can fail badly for a partly filled d shell, above all in the first row.", "CCSD(T)": "On restricted Hartree–Fock orbitals, in x2c-TZVPPall, plus MP2's change on going to x2c-QZVPPall with added diffuse functions. Hf to Hg instead have cc-pwCVTZ-PP and cc-pwCVQZ-PP, with core potentials. The valence is correlated, with any shells just under it, and the rest is frozen. It isn't extrapolated to a complete basis.", "thermal_terms": "An ideal gas at 1 bar, of rigid rotors with PBE0-D3(BJ)'s unscaled harmonic vibrations. The entropy of modes under about 100 cm⁻¹ is damped by Grimme's formula. Only one conformer counts, so entropies and free energies of floppy molecules are rough. All the methods share these terms, and the spin–orbit shift.", "charges_and_bond_orders": "Intrinsic charges and spin populations come from the DFT code's own form of intrinsic atomic orbitals, and bond orders are Wiberg–Mayer indices in similar orbitals.", "spin_orbit_coupling": "Its shift is that of self-consistent two-component PBE0, in a triple-zeta basis with spin–orbit core potentials on heavy atoms. A light degenerate radical has its first-order lowering instead, and a free F, Cl or Br atom has its hydride's shift plus that lowering (an atom's from the DFT code's built-in PBE atom)."}, "check_against_measurements": "This reaction counts as unchecked, as the check had too few cases like it. On 30 measured transition metals' bond enthalpies (nearly all to F, Cl or methyl, and none of them to Zr or Hf), ωB97M-V is off by a mean of 18 kJ/mol (4.8%), and passes the marks that were set beforehand.", "check_of_the_search": "Of 139 random reactions that were searched again, with 2.5 times the effort and other random starts, 0 of 263 species and 2 of 32 saddles came out over 4 kJ/mol lower. The largest fall in a barrier was 41 kJ/mol (13%). The reaction enthalpies moved by a mean of 0.1 kJ/mol (0.04%). That leaves out 1 whose repeat hadn't ended.", "doubts": ["Some of these results are doubtful; see the notes after them."], "products_less_reactants": {"enthalpy_at_298_K_kJ_per_mol": {"ωB97M-V": 529.0, "PBE0-D3(BJ)": 499.8, "r²SCAN-D4": 503.2, "ωB97M(2)": 517.7, "CCSD(T)": 521.2}, "its_parts_kJ_per_mol": {"ωB97M-V electronic energy": 537.3, "spin–orbit shift": -1.0, "PBE0-D3(BJ) zero-point energy": -9.7, "heating to 298 K": 2.4}, "ωB97M-V_Gibbs_energy_at_1_bar_kJ_per_mol": {"298 K": 486, "500 K": 456, "700 K": 426}, "D3(BJ)_dispersion's_part_of_PBE0's_value_kJ_per_mol": 4.5}, "the_broken_bond_in_PBE0-D3(BJ)": {"ligand": "OH", "distances_Å": {"La–O": 2.135}, "bond_order": 1.07, "relaxed_force_constant_N_per_m": 248, "ligand's_intrinsic_charge_e": -0.39, "ligand's_Bader_charge_e": -0.73, "electronic_energy_to_part_the_unrelaxed_fragments_kJ_per_mol": 515, "their_relaxation_afterwards_kJ_per_mol": {"the rest": -7, "the ligand": -1}}, "ceilings_on_the_rate": {"method": "A rough ceiling, as no path was searched: the equilibrium constant, times the rate at which the two products would rejoin if every collision of hard spheres 5 Å across did so, and at most kT/h. A barrier to rejoining, a change of spin or the need to line up makes the real rate lower, perhaps by powers of ten. It's the forward rate alone, in the high-pressure limit, so a small molecule at a reactor's pressure can be far slower, and a surface far faster. The rates aren't checked against measurements, and an error of 10 kJ/mol changes one 8-fold at 300 °C. The methods share their entropies, whose error can be tenfold too, and isn't in the spread.", "200 °C": {"log10_of_the_rate_per_s": {"ωB97M-V": -40.8, "PBE0-D3(BJ)": -37.6, "r²SCAN-D4": -38.0, "ωB97M(2)": -39.6, "CCSD(T)": -40.0}, "spread_across_methods_in_powers_of_ten": 3.2, "in_ωB97M-V": {"set_by": "the products' parting", "ΔH_kJ_per_mol": 528, "log10_of_the_prefactor_of_exp(−ΔH/RT)_per_s": 17.5}}, "300 °C": {"log10_of_the_rate_per_s": {"ωB97M-V": -30.6, "PBE0-D3(BJ)": -28.0, "r²SCAN-D4": -28.3, "ωB97M(2)": -29.6, "CCSD(T)": -29.9}, "spread_across_methods_in_powers_of_ten": 2.7, "in_ωB97M-V": {"set_by": "the products' parting", "ΔH_kJ_per_mol": 527, "log10_of_the_prefactor_of_exp(−ΔH/RT)_per_s": 17.4}}, "400 °C": {"log10_of_the_rate_per_s": {"ωB97M-V": -23.5, "PBE0-D3(BJ)": -21.2, "r²SCAN-D4": -21.5, "ωB97M(2)": -22.6, "CCSD(T)": -22.9}, "spread_across_methods_in_powers_of_ten": 2.3, "in_ωB97M-V": {"set_by": "the products' parting", "ΔH_kJ_per_mol": 526, "log10_of_the_prefactor_of_exp(−ΔH/RT)_per_s": 17.3}}}, "species": [{"species": "LaCp2(OH)", "name": "bis(cyclopentadienyl)(hydroxo)lanthanum", "formula": "C10H11LaO", "spin": "singlet", "starts_relaxed": {"by the learned potential": 32, "by DFT, until clearly higher": 1}, "in_PBE0-D3(BJ)": {"bonds_to_the_centre": [{"ligand": "Cp", "count": 2, "binds": "by 5 of its 5 possible donor atoms", "distances_Å": {"La–C": [2.814, 2.815, 2.819, 2.821, 2.838]}, "sum_of_those_bonds'_orders": 1.01, "ligand's_intrinsic_charge_e": -0.42}, {"ligand": "OH", "count": 1, "distances_Å": {"La–O": 2.135}, "bond_order": 1.07, "relaxed_force_constant_N_per_m": 248, "ligand's_intrinsic_charge_e": -0.39}], "angles_degrees": {"Cp–La–Cp": [126], "Cp–La–O": [117]}, "centre's_charge_e": {"intrinsic": 1.23, "Bader": 2.01}, "dipole_moment_D": 0.94, "highest_filled_level_eV": -6.34, "orbital_gap_eV": 5.1, "zero_point_energy_kJ_per_mol": 468.8, "entropy_at_298_K_J_per_mol_K": 482, "strongest_harmonic_infrared_bands_[cm⁻¹,km/mol]": [[326, 159], [396, 118], [532, 195], [782, 338], [3955, 93]], "atoms_Å": "La 0.000 0.000 0.000; C 2.333 -0.646 1.481; C 1.541 0.119 2.358; C 0.408 -0.649 2.708; C 0.494 -1.879 2.036; C 1.682 -1.876 1.269; H 3.273 -0.342 1.044; H 1.782 1.104 2.733; H -0.384 -0.348 3.379; H -0.218 -2.689 2.104; H 2.048 -2.692 0.662; C 0.826 0.070 -2.692; C -0.050 1.167 -2.566; C 0.577 2.126 -1.750; C 1.847 1.629 -1.383; C 2.002 0.360 -1.968; H 0.645 -0.822 -3.278; H -1.031 1.253 -3.009; H 0.170 3.091 -1.480; H 2.581 2.142 -0.777; H 2.872 -0.276 -1.887; O -2.132 -0.060 0.102; H -3.085 -0.084 0.144"}}, {"species": "LaCp2", "name": "bis(cyclopentadienyl)lanthanum", "formula": "C10H10La", "spin": "doublet", "⟨S²⟩_in_ωB97M-V": 0.751, "starts_relaxed": {"by the learned potential": 32, "by DFT, until clearly higher": 2}, "in_PBE0-D3(BJ)": {"bonds_to_the_centre": [{"ligand": "Cp", "count": 1, "binds": "by 5 of its 5 possible donor atoms", "distances_Å": {"La–C": [2.745, 2.759, 2.76, 2.773, 2.783]}, "sum_of_those_bonds'_orders": 1.26, "ligand's_intrinsic_charge_e": -0.35}, {"ligand": "Cp", "count": 1, "binds": "by 5 of its 5 possible donor atoms", "distances_Å": {"La–C": [2.728, 2.752, 2.758, 2.793, 2.802]}, "sum_of_those_bonds'_orders": 1.25, "ligand's_intrinsic_charge_e": -0.35}], "angles_degrees": {"Cp–La–Cp": [129]}, "centre's_charge_e": {"intrinsic": 0.71, "Bader": 1.33}, "centre's_intrinsic_spin_population": 0.95, "dipole_moment_D": 2.79, "highest_filled_level_eV": -3.16, "orbital_gap_eV": 1.9, "zero_point_energy_kJ_per_mol": 436.6, "entropy_at_298_K_J_per_mol_K": 441, "strongest_harmonic_infrared_bands_[cm⁻¹,km/mol]": [[261, 32], [764, 126], [778, 149], [796, 33], [1033, 91]], "atoms_Å": "La 0.000 0.000 0.000; C 1.328 -2.401 0.289; C 1.629 -1.962 -1.016; C 0.455 -2.049 -1.793; C -0.576 -2.543 -0.972; C -0.040 -2.754 0.316; H 2.026 -2.481 1.109; H 2.596 -1.629 -1.365; H 0.362 -1.790 -2.837; H -1.592 -2.738 -1.283; H -0.574 -3.156 1.167; C 0.038 2.046 -1.839; C -0.129 2.722 -0.611; C 1.061 2.590 0.130; C 1.968 1.827 -0.629; C 1.338 1.495 -1.848; H -0.683 1.994 -2.641; H -1.011 3.268 -0.305; H 1.253 3.006 1.110; H 2.974 1.563 -0.339; H 1.782 0.935 -2.658"}}, {"species": "OH", "name": "hydroxyl radical", "formula": "HO", "smiles": "[OH]", "spin": "doublet", "⟨S²⟩_in_ωB97M-V": 0.753}], "notes_on_the_results": {"doubts": ["CCSD(T) is unsure for LaCp2, whose T1 diagnostic is 0.070."]}, "run_times": ["search over shapes, conformers and spins, with the learned potential OrbMol-v2, 3 runs (2 to 23 atoms): 14 to 180 s each on 4 vCPUs (AMD EPYC, Intel Xeon).", "PBE0-D3(BJ) relaxations and vibrations, in the DFT code, 2 runs (21 to 23 atoms): 166 to 525 s each on 16 vCPUs (AMD EPYC).", "single points in four functionals, with PBE0's charges and bond orders, in the DFT code, 2 runs (21 to 23 atoms): 126 to 377 s each on 16 vCPUs (AMD EPYC).", "PBE0-D3(BJ) relaxations and vibrations, in the DFT code (2 atoms): 5 s on 4 vCPUs (AMD EPYC).", "single points in four functionals, with PBE0's charges and bond orders, in the DFT code (2 atoms): 8 s on 4 vCPUs (AMD EPYC).", "PBE0 single points without and with spin–orbit coupling, in the DFT code, 2 runs (21 to 23 atoms): 14 to 123 s each on 8 vCPUs (AMD EPYC).", "CCSD(T) in a triple-zeta basis, and MP2 in a quadruple-zeta one, in the DFT code (23 atoms): 41 s on one H200.", "CCSD(T) in a triple-zeta basis, and MP2 in a quadruple-zeta one, in the DFT code (21 atoms): 235 s on one H100.", "PBE0 single points without and with spin–orbit coupling, in the DFT code (2 atoms): 4 s on 4 vCPUs (AMD EPYC).", "CCSD(T) in a triple-zeta basis, and MP2 in a quadruple-zeta one, in the DFT code (2 atoms): 3 s on 4 vCPUs (AMD EPYC).", "PBE0-D3(BJ) single points of the two unrelaxed fragments, in the DFT code (21 atoms): 71 s on 8 vCPUs (AMD EPYC)."]}